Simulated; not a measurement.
{"formula": "Ti3NbSn2N2", "space_group": "P3m1", "property": "electric field gradients and quadrupole couplings", "method": {"name": "r²SCAN", "program": "dft", "known_error": "In our tests on 74 crystals, 83 quadrupole couplings of various elements lay typically 10% from the measured ones, and within 25% four times in five, though small ones can be far off."}, "notes": ["The gradients are for atoms at rest. Vzz is the tensor's principal value of largest size. A coupling is the size of eQVzz/h, for the isotope's tabulated quadrupole moment Q (Stone, IAEA, INDC(NDS)-0833, 2021). A site's number counts its element's sites in the structure's order.", "Spin–orbit coupling is left out, which can move the gradients at and beside Sn. In our tests it moved some heavy elements' by next to nothing, and Bi's in Bi₂Se₃ by over half."], "values": {"sites": {"Ti1": {"Vzz_1e21_V_per_m2": 1.3, "asymmetry": 0.0, "isotope": "49Ti", "quadrupole_coupling_size_MHz": 7.77, "highest_NQR_line_MHz": 1.67}, "Ti2": {"Vzz_1e21_V_per_m2": 1.92, "asymmetry": 0.0, "isotope": "49Ti", "quadrupole_coupling_size_MHz": 11.5, "highest_NQR_line_MHz": 2.46}, "Ti3": {"Vzz_1e21_V_per_m2": 2.14, "asymmetry": 0.0, "isotope": "49Ti", "quadrupole_coupling_size_MHz": 12.8, "highest_NQR_line_MHz": 2.74}, "Nb": {"Vzz_1e21_V_per_m2": 1.71, "asymmetry": 0.0, "Vzz_axis": "along c", "isotope": "93Nb", "quadrupole_coupling_size_MHz": 13.2, "highest_NQR_line_MHz": 2.2}, "Sn1": {"Vzz_1e21_V_per_m2": -27.2, "asymmetry": 0.0}, "Sn2": {"Vzz_1e21_V_per_m2": -27.6, "asymmetry": 0.0}, "N1": {"Vzz_1e21_V_per_m2": -0.37, "asymmetry": 0.0, "isotope": "14N", "quadrupole_coupling_size_MHz": 0.183, "highest_NQR_line_MHz": 0.137}, "N2": {"Vzz_1e21_V_per_m2": -0.2, "asymmetry": 0.0, "isotope": "14N", "quadrupole_coupling_size_MHz": 0.099, "highest_NQR_line_MHz": 0.075}}}, "structure": {"cell": {"a": 3.177, "c": 13.493}, "sites": [["Ti", "1a", 0, 0, 0], ["Ti", "1a", 0, 0, 0.3415], ["Ti", "1b", "1/3", "2/3", 0.495], ["Nb", "1b", "1/3", "2/3", 0.8377], ["Sn", "1a", 0, 0, 0.6655], ["Sn", "1b", "1/3", "2/3", 0.171], ["N", "1c", "2/3", "1/3", 0.4181], ["N", "1c", "2/3", "1/3", 0.9284]], "relaxed_in": "r²SCAN", "starting_structure": "a calculated one from the Open Quantum Materials Database"}, "ground_state": {"method": "r²SCAN", "program": "dft", "energy_above_hull_meV_per_atom": 76, "magnetic_order": "none"}, "notes_on_the_results": {"notes": ["By Löwdin's projections, Nb's d orbitals hold 4.26 electrons, and dxy + dx²−y² − (dxz + dyz)/2 − dz² is −0.07, with z along the axis of Vzz. These counts move charge from anions to cations, so they compare only between sites with like neighbours, and to about 0.03 electron. A positive imbalance makes Vzz more positive, but uneven p orbitals, which aren't counted, often outweigh it.", "At Ti1, Ti2, Ti3, Sn1, Sn2, N1 and N2, a coarser mesh of k-points may change the gradient by up to a quarter, or by 0.04 × 10²¹ V/m² where it is small."]}, "run_times": {"this_property": ["r²SCAN single point with electric field gradients, 2 runs (8 atoms): 8 s (2,000 k-points) and 15 s (3,528 k-points) on 16 vCPUs (AMD EPYC).", "r²SCAN single point (8 atoms, 972 k-points): 42 s on 4 vCPUs (Intel Xeon).", "Together these used 8.9 vCPU-minutes."]}}